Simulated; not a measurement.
{"formula": "Sr3GaAlSn2", "space_group": "Imm2", "property": "Bader charges", "method": {"name": "r²SCAN, with Bader's analysis of the density", "program": "our DFT code", "known_error": "In our tests on over 100 crystals, our DFT code's and VASP's mean charges of an element differed by 0.01 e in the median, and by about 0.3 e at most, in perchlorates, where our DFT code's match a calculation with all the electrons."}, "notes": ["Sites are numbered by element in the order of the structure's list, and are given only where an element's atoms differ by 0.05 e or more.", "A Bader charge is not an oxidation state: in a salt it's usually smaller, and in an alloy it also counts how the atoms share the space.", "Our own script averages the atoms' charges, and gives any maximum of the density on a bond between two like atoms of a non-metal or metalloid to those atoms.", "Electrons between the atoms, as in an electride, count as an atom's unless the density has a maximum there.", "The values leave out spin–orbit coupling."], "structure": {"cell": {"a": 4.475, "b": 4.963, "c": 19.788}, "sites": [["Sr", "2a", 0, 0, 0], ["Sr", "2a", 0, 0, 0.3632], ["Sr", "2b", 0, 0.5, 0.6788], ["Ga", "2b", 0, 0.5, 0.1185], ["Al", "2b", 0, 0.5, 0.2426], ["Sn", "2a", 0, 0, 0.5401], ["Sn", "2a", 0, 0, 0.8207]], "relaxed_in": "r²SCAN", "starting_structure": "a calculated one from the Open Quantum Materials Database"}, "values": {"mean_charges_e": {"Sr": 1.35, "Ga": -1.17, "Al": 0.62, "Sn": -1.75}, "charges_of_unlike_sites_e": {"Sn1": -1.38, "Sn2": -2.11}, "mean_basin_volumes_Å3": {"Sr": 22.4, "Ga": 32.5, "Al": 21.0, "Sn": 49.6}}, "ground_state": {"method": "r²SCAN", "program": "our DFT code", "energy_above_hull_meV_per_atom": 0, "magnetic_order": "none"}, "run_times": {"this_property": ["Our DFT code, r²SCAN single point with Bader charges (7 atoms, 480 k-points): 20 s on 4 vCPUs (AMD EPYC)."]}}